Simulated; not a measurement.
{"formula": "Pb7Br2F12", "space_group": "P-6", "property": "refractive index and optical absorption", "method": {"name": "r²SCAN by independent particles, moved to HSE06's gap, without excitons, local fields, phonons or spin–orbit coupling", "program": "dft", "known_error": "In our tests on 54 crystals with direct gaps over 1.2 eV, it missed the refractive index measured below the gap by 3% on average, while Abbe numbers were about a quarter too high, and absorption near the edge was often only half the measured."}, "notes": ["If p, d or f levels of Pb form a band edge, spin–orbit coupling mixes them, which can brighten a weak or forbidden transition, though not one that parity forbids.", "The onsets share the error of HSE06's gap. In our tests on ten halides of Tl or Pb, HSE06 without spin–orbit coupling missed the measured gap by 0.3 eV on average, either way.", "In our tests on five halides of Tl or Pb, HSE06's gap with the coupling was 0.4 to 1.0 eV narrower than the measured one.", "The remaining notes are on the crystal's structure and ground state.", "Without spin–orbit coupling, the gap in r²SCAN of a halide of Tl or Pb is typically about 10% too narrow.", "With spin–orbit coupling a gap in r²SCAN is usually too narrow, so it needn't be nearer the real one than the gap without."], "caution": "Some of these results are doubtful; see the notes after them.", "values": {"refractive_index_at_long_wavelengths": 1.97, "electronic_permittivity": 3.89, "refractive_index_at_589_nm": 2.02, "refractive_index_at_589_nm_by_polarisation": {"across c": 2.01, "along c": 2.05}, "birefringence_at_long_wavelengths": 0.035, "birefringence_at_589_nm": 0.04, "abbe_number": 29, "onset_of_direct_absorption_at_1_per_μm_eV": 5.25, "onset_above_band_gap_eV": 0.06, "onset_of_direct_absorption_at_10_per_μm_eV": 5.49, "direct_absorption_at_589_nm_per_μm": 0, "efficiency_of_an_ideal_solar_cell_0.5_μm_thick_by_direct_absorption_percent": 0.0}, "structure": {"cell": {"a": 10.349, "c": 4.011}, "sites": [["Pb", "1a", 0, 0, 0], ["Pb", "3j", 0.4099, 0.0993, 0], ["Pb", "3k", 0.1062, 0.7133, 0.5], ["Br", "1c", "1/3", "2/3", 0], ["Br", "1f", "2/3", "1/3", 0.5], ["F", "3j", 0.1165, 0.276, 0], ["F", "3j", 0.4337, 0.3852, 0], ["F", "3k", 0.0402, 0.4247, 0.5], ["F", "3k", 0.2049, 0.1267, 0.5]], "relaxed_in": "r²SCAN", "starting_structure": "a measured one from the Crystallography Open Database"}, "ground_state": {"method": "r²SCAN", "program": "dft", "energy_above_hull_meV_per_atom": 0, "magnetic_order": "none"}, "notes_on_the_results": {"notes": ["Every transition is moved up by 0.64 eV, which makes the least direct gap 5.22 eV, as in HSE06. The band gap in HSE06 is 5.20 eV, and without phonons nothing is absorbed between the two.", "The transition across r²SCAN's least direct gap, at M, is weak: its Kane energy 2|p|²/m is 0.08 eV, as a mean over polarisations (0.12 across c and 0.00 along c). The first transition at that point whose mean Kane energy is 1 eV or more lies 0.23 eV higher.", "The polarisations' onsets lie close together: their spread, from where one reaches 1 per μm to where all do, is 0.07 eV.", "Up to 12 eV, the mean ε₂, smoothed by 0.1 eV, has peaks of 6.6 at 6.5 eV and 7.6 at 7.9 eV.", "Spin–orbit coupling, which is left out, narrows the least direct gap by 0.46 eV, and may move the onsets by as much."]}, "run_times": {"this_property": ["HSE06 single point with band energies (21 atoms, 20 k-points, bands at 5 k-points): 41 s on 16 vCPUs (AMD EPYC).", "r²SCAN single point with independent-particle optics, 2 runs (21 atoms, 63 k-points): 61 s (1 k-point for the optics, 45 empty bands) and 18 min (74 empty bands, k·p interpolation between the k-points) on 4 vCPUs (AMD EPYC).", "Together these used 88 vCPU-minutes."]}}